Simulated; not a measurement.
{"formula": "HfVGe", "space_group": "P4/nmm", "property": "relaxed structure and formation energy", "method": {"name": "r²SCAN", "program": "dft", "known_error": "On magnetic metals in our tests, it missed measured formation enthalpies by 0.08 eV per atom and volumes by 2% on average."}, "notes": ["A learned potential took the relaxation's first steps, and DFT finished it. No distortion of lower symmetry was looked for, except any that an order of spins or orbitals brings, so the crystal may be unstable against one.", "The values with spin–orbit coupling rest on a further run, with no atom moved and the spins started along c. All the others leave it out.", "The hull is built from a list of measured and predicted phases of these elements, in the same method. Most of those were relaxed by a learned potential and then loosely by DFT, which in a few left the potential's cell as it was.", "In our tests the cohesive energies of 22 transition metals missed by 0.4 eV per atom on average, and a compound carries its elements' errors in proportion.", "The states at the Fermi level are averaged over about 0.1 eV.", "The formation energy is relative to hcp Hf, bcc V and diamond Ge.", "The relaxed crystal is itself among the listed phases, one from the Materials Project."], "caution": "Some of these results are doubtful; see the notes after them.", "values": {"formation_energy_eV_per_atom": -0.695, "energy_above_hull_meV_per_atom": 0, "cohesive_energy_eV_per_atom": 5.67, "band_gap_eV": 0.0, "states_at_fermi_level_per_eV_per_atom": 0.4, "unenhanced_sommerfeld_coefficient_mJ_per_K2_per_mol_of_atoms": 0.95, "density_g_per_cm3": 10.14, "volume_Å3_per_atom": 16.49, "magnetic_order": "antiferromagnetic", "kind_of_order_is_decided_in_this_method": false, "net_moment_μB_per_formula_unit": 0.0, "formation_energy_with_spin_orbit_eV_per_atom": -0.696, "band_gap_with_spin_orbit_eV": 0.0, "states_at_fermi_level_with_spin_orbit_per_eV_per_atom": 0.4, "dimensions_of_bonding": 3, "is_polar": false, "nearest_neighbours_Å": {"V–Ge": 2.59, "Hf–Ge": 2.73}, "neighbours": {"Hf": "5 Ge (4 at 2.73 and 1 at 2.81 Å), 4 V at 3.21 Å and 8 Hf (4 at 3.29 and 4 at 3.69 Å)", "V": "4 Ge at 2.59 Å, 4 V at 2.61 Å and 4 Hf at 3.21 Å", "Ge": "4 V at 2.59 Å and 5 Hf (4 at 2.73 and 1 at 2.81 Å)"}, "shortest_distances_of_other_pairs_Å": {"Ge–Ge": 3.69}, "lowest_mixture_of_other_formulas": [{"formula": "Hf3V2Ge3", "space_group": "P6_3/mcm", "share_of_atoms": 0.784, "formation_energy_eV_per_atom": -0.695, "structure_is_from": "Alexandria"}, {"formula": "V7Ge", "space_group": "Pm-3", "share_of_atoms": 0.157, "formation_energy_eV_per_atom": -0.205, "structure_is_by_analogy": true}, {"formula": "Hf2Ge", "space_group": "I4/mcm", "share_of_atoms": 0.059, "formation_energy_eV_per_atom": -0.718, "structure_is_from": "the Materials Project"}], "energy_above_that_mixture_meV_per_atom": -76}, "structure": {"origin_choice": 2, "cell": {"a": 3.691, "c": 7.26}, "sites": [["Hf", "2c", 0.25, 0.25, 0.3622], ["V", "2a", 0.75, 0.25, 0], ["Ge", "2c", 0.25, 0.25, 0.7495]], "relaxed_in": "r²SCAN", "before_relaxation": {"source": "a calculated one from the Open Quantum Materials Database", "space_group": "P4/nmm", "origin_choice": 2, "cell": {"a": 3.693, "c": 7.274}, "sites": [["Hf", "2c", 0.25, 0.25, 0.3619], ["V", "2a", 0.75, 0.25, 0], ["Ge", "2c", 0.25, 0.25, 0.7508]]}}, "notes_on_the_results": {"notes": ["Another structure of this formula, one from the Materials Project in space group I4/mmm, lies 4 meV per atom above the crystal, which counts as a tie, and has nearly the same volume.", "The magnetic order is undecided, since the lowest states are too close to rank with confidence. Only some starts reach its moments, and DFT often gives such a metal moments that the real one lacks, so this one's may not be real."]}, "run_times": {"relaxation_and_ground_state": ["r²SCAN single point, 14 runs: from 4 s (6 atoms, 392 k-points, light settings) to 64 s (12 atoms, 192 k-points, spin-polarised, light settings) on 4 vCPUs, summing to 5.6 min.", "r²SCAN single point, 3 runs (12 atoms, spin-polarised): from 27 s (484 k-points) to 55 s (250 k-points, light settings) on 16 vCPUs, summing to 2.0 min.", "r²SCAN relaxation, 3 runs (spin-polarised): from 39 s (6 atoms, 384 k-points, 6 steps) to 86 s (12 atoms, 196 k-points, 7 steps) on 16 vCPUs (Intel Xeon), summing to 2.8 min.", "r²SCAN single point with band energies (12 atoms, 484 k-points, bands at 123 k-points, spin-polarised): 42 s on 16 vCPUs (AMD EPYC).", "r²SCAN single point with density of states (12 atoms, 98 k-points, 784-point k-mesh for the density of states, spin-polarised): 20 s on 16 vCPUs (AMD EPYC).", "r²SCAN+SOC single point with density of states (12 atoms, 98 k-points, 784-point k-mesh for the density of states): 2.0 min on 16 vCPUs (AMD EPYC).", "Together these used 2.5 vCPU-hours."]}}